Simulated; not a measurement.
{"formula": "DyPtF7", "space_group": "P2_1/c", "property": "band gap", "method": {"name": "HSE06, without phonons or spin–orbit coupling, but for the values that name the coupling", "program": "our DFT code", "known_error": "We have no test on such crystals, and in our tests on nine compounds of Pd, Pt or Ir without moments, none an oxide, fluoride or chloride, HSE06 missed the measured gap by 0.3 eV on average, either way."}, "notes": ["If this gap lies between the filled and the empty d levels of Pt, excitations within that shell can absorb light far below it.", "Real 4f levels can lie within the gap, and absorb light below it.", "Coordinates of k are in the reciprocal axes of the conventional cell.", "The remaining notes are on the crystal's structure and ground state.", "Dy is calculated as trivalent, with its 4f electrons held in the core, so their moment and levels are left out. Its PAW file is pslibrary's, regenerated with an added f projector that was set by agreement with VASP.", "The ground state's values with spin–orbit coupling are our DFT code's without it, plus the changes that VASP finds in r²SCAN, since our DFT code can't add it with our PAW files that hold 4f electrons in the core."], "caution": "The crystal's structure or ground state is in some doubt; see the notes after the results.", "structure": {"cell": {"a": 8.777, "b": 5.438, "c": 11.846, "beta": 117.75}, "sites": [["Dy", "4e", 0.1865, 0.239, 0.2641], ["Pt", "4e", 0.2717, 0.7423, 0.0424], ["F", "4e", 0.0229, 0.7456, 0.9492], ["F", "4e", 0.0342, 0.5948, 0.7315], ["F", "4e", 0.2557, 0.5546, 0.1755], ["F", "4e", 0.2756, 0.0382, 0.1345], ["F", "4e", 0.2756, 0.0616, 0.4577], ["F", "4e", 0.2936, 0.564, 0.4133], ["F", "4e", 0.4795, 0.2269, 0.3604]], "relaxed_in": "r²SCAN", "starting_structure": "a calculated one from the Materials Project"}, "values": {"band_gap_eV": 4.63, "gap_type": "direct", "valence_top_at": "Γ", "conduction_bottom_at": "Γ", "least_direct_gap_eV": 4.63, "band_gap_with_spin_orbit_eV": 4.43, "least_direct_gap_with_spin_orbit_eV": 4.43}, "ground_state": {"method": "r²SCAN", "program": "our DFT code", "energy_above_hull_meV_per_atom": 0, "band_gap_eV": 2.95, "band_gap_with_spin_orbit_eV": 2.75, "magnetic_order_without_4f_moments": "none"}, "notes_on_the_results": {"notes": ["The valence bands are as high at a point near k = (0.49, 0.38, 0.03), to within 0.01 eV.", "The gap with spin–orbit coupling is HSE06's, less the 0.20 eV that the coupling takes from the gap in VASP's r²SCAN on this structure. That is only an estimate, and may be too wide, since VASP's band edges weren't searched for. The least direct gap with it is estimated in the same way. The coupling can't be added in our DFT code, since our PAW files with 4f electrons in the core are only scalar-relativistic.", "The remaining notes are on the crystal's structure and ground state.", "The ground state's band edges weren't searched for again with spin–orbit coupling, so its gap with that may be too wide."]}, "run_times": {"this_property": ["Our DFT code, HSE06 single point with band energies (36 atoms, 30 k-points, bands at 8 k-points): 7.2 min on 32 vCPUs (AMD EPYC)."]}}